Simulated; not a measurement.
{"formula": "Rb2Mo3O10", "space_group": "C2/c", "property": "dielectric response", "method": {"name": "r²SCAN perturbation theory, at 0 K", "program": "dft", "known_error": "In our tests against measurements, in r²SCAN, electronic permittivities under 5, in transition metals' compounds, were typically 10% off (4 crystals), and static ones under 20 were 4% off (85, mostly measured at room temperature)."}, "notes": ["The indices and the reflectance, at normal incidence, hold well below the gap and above the vibrations, and the polarisability is by Clausius and Mossotti's relation. A single permittivity is a mean over directions, and the single index and the reflectance follow from the mean electronic permittivity. The principal indices are listed lowest first, and the birefringence is their spread.", "Tensors have x along a and y in the plane of a and b, and a Born tensor is that of the atom at its site's listed position, with a row for each direction of the field. An element's sites are numbered in the structure's order.", "The listed frequencies are harmonic, at Γ and transverse, with each degenerate set given once. Stability away from Γ wasn't calculated.", "The remaining notes are on the crystal's structure and ground state.", "In a wide-gap oxide of Ti, V, Nb, Ta, Mo or W, the gap in r²SCAN is typically 0 to 15% below the measured edge of absorption, by our tests."], "values": {"static_permittivity": 7.72, "electronic_permittivity": 3.05, "ionic_permittivity": 4.66, "refractive_index": 1.75, "principal_refractive_indices": [1.717, 1.72, 1.801], "birefringence": 0.084, "reflectance_below_the_gap": 0.074, "electronic_polarisability_Å3_per_formula_unit": 25.7, "static_permittivity_tensor": [[7.77, 0, -0.82], [0, 6.43, 0], [-0.82, 0, 8.94]], "electronic_permittivity_tensor": [[3.0, 0, -0.1], [0, 2.95, 0], [-0.1, 0, 3.21]], "born_charges_e": [{"site": "Rb", "mean": 1.38, "tensor": [[1.43, -0.15, 0.04], [0.01, 1.38, -0.04], [0.04, 0.09, 1.34]]}, {"site": "Mo1", "mean": 4.88, "tensor": [[4.41, 0, -0.01], [0, 4.38, 0], [-1.72, 0, 5.84]]}, {"site": "Mo2", "mean": 3.95, "tensor": [[3.71, 0.05, -0.31], [-0.7, 3.74, -0.75], [0.58, -1.19, 4.41]]}, {"site": "O1", "mean": -1.8, "tensor": [[-1.88, -0.73, -0.33], [-0.84, -1.62, -1.07], [-0.45, -1.52, -1.92]]}, {"site": "O2", "mean": -1.42, "tensor": [[-0.95, 0.38, -0.44], [0.56, -1.48, 1.07], [-0.37, 0.77, -1.82]]}, {"site": "O3", "mean": -1.92, "tensor": [[-1.86, -0.63, 0.81], [-0.47, -1.62, 1.17], [1.09, 1.54, -2.27]]}, {"site": "O4", "mean": -1.28, "tensor": [[-0.88, 0.7, 0.75], [0.49, -1.29, -0.69], [0.48, -0.67, -1.67]]}, {"site": "O5", "mean": -1.36, "tensor": [[-1.78, 1.02, -0.53], [0.69, -1.3, 0.15], [-0.51, 0.25, -1.0]]}], "infrared_active_frequencies_cm-1": [45, 57, 62, 66, 72, 75, 82, 87, 92, 101, 103, 110, 139, 150, 160, 199, 208, 218, 228, 261, 266, 309, 318, 328, 345, 356, 361, 383, 473, 480, 539, 547, 575, 701, 732, 732, 904, 920, 924, 956, 957, 969], "permittivity_that_each_adds": [0.22, 0.01, 0.57, 0.0, 0.03, 0.72, 0.59, 0.0, 0.04, 0.03, 0.26, 0.0, 0.01, 0.06, 0.14, 0.0, 0.42, 0.01, 0.23, 0.05, 0.03, 0.01, 0.01, 0.12, 0.0, 0.01, 0.01, 0.01, 0.04, 0.0, 0.05, 0.26, 0.21, 0.17, 0.13, 0.01, 0.09, 0.0, 0.03, 0.04, 0.0, 0.02], "other_optical_frequencies_cm-1": [37, 43, 55, 56, 65, 73, 75, 75, 81, 99, 102, 103, 120, 134, 162, 187, 198, 200, 207, 216, 222, 248, 259, 270, 282, 284, 343, 344, 369, 372, 386, 482, 504, 571, 574, 632, 674, 727, 766, 911, 926, 936, 957, 971, 985], "highest_polar_longitudinal_frequency_cm-1": 986}, "structure": {"cell": {"a": 14.16, "b": 8.179, "c": 9.232, "beta": 97.91}, "sites": [["Rb", "8f", 0.1815, 0.0851, 0.1592], ["Mo", "4e", 0, 0.7874, 0.25], ["Mo", "8f", 0.1079, 0.4283, 0.5227], ["O", "8f", 0.0248, 0.4205, 0.9068], ["O", "8f", 0.0517, 0.0823, 0.883], ["O", "8f", 0.1193, 0.2754, 0.6814], ["O", "8f", 0.142, 0.3103, 0.3859], ["O", "8f", 0.2002, 0.4395, 0.0817]], "relaxed_in": "r²SCAN", "starting_structure": "a calculated one from the Materials Project"}, "ground_state": {"method": "r²SCAN", "program": "dft", "energy_above_hull_meV_per_atom": 0, "magnetic_order": "none"}, "notes_on_the_results": {"notes": ["Of the 4.66 that the ions add to the mean permittivity, 0.72 comes from the vibration at 75 cm⁻¹ (kinetic energy 68% Rb, 17% Mo and 15% O), 0.59 from that at 82 cm⁻¹ (60% Rb, 24% Mo and 16% O) and 0.57 from that at 62 cm⁻¹ (48% O, 42% Rb and 10% Mo). The lowest vibration that adds 0.1 or more is at 45 cm⁻¹ (55% O and 41% Mo), and adds 0.22. The polar vibrations' mean frequency, weighted by what each adds and taken over inverse squares, is 92 cm⁻¹.", "The lowest optical vibration's kinetic energy is 55% Rb, 28% O and 17% Mo, and the highest one's 89% O and 11% Mo.", "The structure's symmetry forbids piezoelectricity."]}, "run_times": {"this_property": ["r²SCAN DFPT Γ-point phonons, permittivity and Born charges with their ground state (30 atoms, 18 k-points, further k-points of its own for the field's response): 1.9 min on 16 vCPUs (Intel Xeon)."]}}